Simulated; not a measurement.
{"guest": "Pd", "face": "hexagonal MoSi₂(10-11)", "about": "Pd in place of Si, from the face inwards. That bears on whether it gathers at the face of a growing film of MoSi2, or is buried in it. The face was cut from the crystal with a = 4.61, c = 6.60 Å, with Si outermost.", "method": "Plane-wave PAW DFT in VASP 6.6.1, with its usual datasets at 450 eV. rev-vdW-DF2 made the structures, from the proposals of the learned potential PET-MAD. RPBE, BEEF-vdW and r²SCAN+rVV10 are single points on those, with all lengths scaled to each one's own lattice. The face is an ideal one, in a small cell with no other defect, and energies are electronic unless they say otherwise. The slab is Mo18Si40, 10.2 Å thick with its lowest 18 atoms held, in a cell of 0.71 nm² by 23.8 Å. Its k-mesh is 3×3 for structures and 4×4 shifted for energies, which are extrapolated from a Gaussian smearing of 0.2 eV, and have a dipole correction. The slab's runs have no spin, and each state was tested for a magnet from one start in rev-vdW-DF2. Against rev-vdW-DF2's, lengths are +0.5% in RPBE, +0.0% in BEEF-vdW, -0.5% in r²SCAN+rVV10. The guest is counted from solid Pd, and the atom that it replaces from solid Si, which needn't be in equilibrium with this compound.", "search": "One Si atom was replaced in each of 4 of its planes. At each site, PET-MAD relaxed 32 starts up to 1.5 Å off the site, and DFT the lowest one or two that stayed within 2.4 Å of it and left the other atoms on theirs. Any structure in which whole planes of the film had slid was set aside, even if lower, since these values are for the unfaulted film. The guest may be lower between the atoms, on top of the face, or where a neighbour has filled the site, none of which is sought here, and nor is any barrier.", "known_errors": ["Our check against measurements, mostly quoted ones, had only lone atoms in pure metals, with no halogen and only two on a lattice site. It added the interstitials' zero-point energies. For the deepest H's energy against the enthalpy of solution in the bulk, in 14 cases (H), rev-vdW-DF2 was off by a mean 0.11 eV (24% of their mean size), and by 21% in the changes between them, which met our mark. The first figure is 42% in RPBE, 52% in BEEF-vdW and 23% in r²SCAN+rVV10. For the face's state against the deepest, beside the enthalpy of segregation, in 15 cases (C, S, Si and H), rev-vdW-DF2 was off by a mean 0.29 eV (23% of their mean size), and by 56% in the changes between them, which missed our mark. The first figure is 25% in RPBE, 25% in BEEF-vdW and 30% in r²SCAN+rVV10. Those on a lattice site were off by 0.70 eV (50%) and 0.75 eV (79%), against measurements that we had marked beforehand as weak.", "In random samples, the differences between a case's states and tops moved by a mean 0.01 eV (1% of their mean size) and at most 0.10 eV, in 174 cases, with two more k-points each way in rev-vdW-DF2. Lone atoms' formation energies then moved by a mean 0.01 eV (1% of their mean size) and at most 0.14 eV, in 171 cases. The Bader charges' grid wasn't tested.", "Our DFT code, a second code with its own datasets, differed on the energies between states and tops by a mean 0.02 eV (1% of their mean size) and at most 0.14 eV, in 122 cases, and in r²SCAN+rVV10 by a mean 0.02 eV (1% of their mean size) and at most 0.15 eV, in 122 cases. It didn't repeat the formation energies.", "On lattice sites, a larger slab moved those differences in rev-vdW-DF2 by a mean 0.11 eV (13% of their mean size) and at most 0.53 eV, in 18 cases, and the formation energies by a mean 0.09 eV (5% of their mean size) and at most 0.59 eV, in 20 cases.", "Between the atoms, a larger slab moved those differences in rev-vdW-DF2 by a mean 0.08 eV (4% of their mean size) and at most 0.37 eV, in 9 cases, and the formation energies by a mean 0.05 eV (4% of their mean size) and at most 0.20 eV, in 9 cases.", "With three times the starts, on the same potential, 1 of 119 states and 1 of 15 tops were new or over 0.05 eV lower."], "sites": [{"site_under_the_outermost_atoms_Å": 0.0, "the_guest_lies": "in the site", "formation_energy_eV": {"rev-vdW-DF2": 0.51, "RPBE": 0.29, "BEEF-vdW": 0.31, "r²SCAN+rVV10": 0.53, "range": "0.24 eV, 59% of their mean size", "signs": "agree"}, "energy_over_that_at_4.5_Å_eV": {"rev-vdW-DF2": -0.8, "RPBE": -1.1, "BEEF-vdW": -1.22, "r²SCAN+rVV10": -1.0, "range": "0.42 eV, 41% of their mean size", "signs": "agree"}, "in_rev-vdW-DF2": {"move_off_the_site_Å": 0.26, "height_over_the_clean_face's_outermost_atoms_Å": 0.2, "nearest_neighbours_Å": {"Si": [2.37, 2.79], "Mo": [2.77, 2.77]}, "bader_charge_e": -0.41, "largest_move_of_a_film_atom_Å": 0.16, "it_and_its_neighbours_Å": "Pd 0.00 0.00 0.20; Si -2.29 -0.60 0.03; Mo -1.02 -0.18 -2.36; Mo 1.42 -1.90 -1.23; Si 1.43 0.54 -2.13"}}, {"site_under_the_outermost_atoms_Å": 0.6, "the_guest_lies": "in the site", "formation_energy_eV": {"rev-vdW-DF2": 0.39, "RPBE": 0.23, "BEEF-vdW": 0.27, "r²SCAN+rVV10": 0.44, "range": "0.21 eV, 63% of their mean size", "signs": "agree"}, "energy_over_that_at_4.5_Å_eV": {"rev-vdW-DF2": -0.92, "RPBE": -1.16, "BEEF-vdW": -1.25, "r²SCAN+rVV10": -1.09, "range": "0.33 eV, 30% of their mean size", "signs": "agree"}, "in_rev-vdW-DF2": {"move_off_the_site_Å": 0.32, "height_over_the_clean_face's_outermost_atoms_Å": -0.27, "nearest_neighbours_Å": {"Si": [2.42, 2.62, 2.7], "Mo": [2.81, 2.82, 2.88]}, "bader_charge_e": -0.47, "largest_move_of_a_film_atom_Å": 0.16, "it_and_its_neighbours_Å": "Pd 0.00 0.00 -0.27; Si 2.38 -0.38 0.00; Si -1.79 0.64 -2.06; Si 1.21 0.41 -2.64; Mo -1.96 -1.77 -1.21; Mo 1.27 -2.08 -1.70; Mo -0.04 2.48 -1.73"}}, {"site_under_the_outermost_atoms_Å": 2.7, "the_guest_lies": "in the site", "formation_energy_eV": {"rev-vdW-DF2": 1.0, "RPBE": 1.05, "BEEF-vdW": 1.19, "r²SCAN+rVV10": 1.16, "range": "0.19 eV, 17% of their mean size", "signs": "agree"}, "energy_over_that_at_4.5_Å_eV": {"rev-vdW-DF2": -0.32, "RPBE": -0.34, "BEEF-vdW": -0.34, "r²SCAN+rVV10": -0.37, "range": "0.05 eV, 15% of their mean size", "signs": "agree"}, "in_rev-vdW-DF2": {"move_off_the_site_Å": 0.16, "height_over_the_clean_face's_outermost_atoms_Å": -2.59, "nearest_neighbours_Å": {"Si": [2.54, 2.57, 2.58, 2.6, 2.72, 2.74], "Mo": [2.63, 2.7, 2.76, 2.8, 2.91]}, "bader_charge_e": -0.71, "largest_move_of_a_film_atom_Å": 0.24, "it_and_its_neighbours_Å": "Pd 0.00 0.00 -2.59; Si -1.50 -0.50 -0.60; Si 1.08 1.62 -0.90; Si -0.04 2.20 -3.92; Si -1.79 -1.74 -3.33; Mo 2.54 -0.63 -2.36; Mo -1.46 2.02 -1.56; Si 1.04 -0.75 -0.19; Si 1.23 -2.04 -3.94; Mo -0.06 -2.60 -1.65; Mo -1.86 0.59 -4.60; Mo 1.34 0.32 -5.16"}}, {"site_under_the_outermost_atoms_Å": 4.5, "the_guest_lies": "in the site", "formation_energy_eV": {"rev-vdW-DF2": 1.31, "RPBE": 1.39, "BEEF-vdW": 1.53, "r²SCAN+rVV10": 1.53, "range": "0.22 eV, 15% of their mean size", "signs": "agree"}, "in_rev-vdW-DF2": {"move_off_the_site_Å": 0.03, "height_over_the_clean_face's_outermost_atoms_Å": -4.53, "nearest_neighbours_Å": {"Si": [2.49, 2.52, 2.53, 2.62, 2.64], "Mo": [2.68, 2.7, 2.74, 2.75, 2.78]}, "bader_charge_e": -0.75, "largest_move_of_a_film_atom_Å": 0.17, "it_and_its_neighbours_Å": "Pd 0.00 0.00 -4.53; Si -1.10 -1.49 -6.20; Si 1.02 0.34 -2.25; Si -0.06 -2.28 -3.44; Si -1.32 1.99 -3.45; Si 1.31 0.46 -6.78; Mo 2.56 0.79 -4.54; Mo -2.57 0.51 -5.15; Mo -1.50 -0.41 -2.27; Mo 1.41 -2.04 -5.70; Mo 0.03 2.52 -5.72"}}], "run_times": ["rev-vdW-DF2 single points on a crystal at several volumes in VASP, 3 runs (1 to 9 atoms): 374 to 502 s each on 16 vCPUs (AMD EPYC, Intel Xeon).", "RPBE single points on a crystal at several volumes in VASP, 3 runs (1 to 9 atoms): 23 to 166 s each on 16 vCPUs (AMD EPYC, Intel Xeon).", "BEEF-vdW single points on a crystal at several volumes in VASP, 3 runs (1 to 9 atoms): 225 to 733 s each on 16 vCPUs (AMD EPYC, Intel Xeon).", "r²SCAN+rVV10 single points on a crystal at several volumes in VASP, 3 runs (1 to 9 atoms): 84 to 584 s each on 16 vCPUs (AMD EPYC).", "a search with the learned potential PET-MAD, 5 runs (58 atoms): 49 to 90 s each on 16 vCPUs (AMD EPYC).", "rev-vdW-DF2 relaxation of a slab in VASP, with the learned potential PET-MAD choosing the steps, 7 runs (58 atoms): 481 to 1,512 s each on 16 vCPUs (AMD EPYC, Intel Xeon).", "rev-vdW-DF2 single point on a slab in VASP, with Bader's charges by critic2, 5 runs (58 atoms): 298 to 456 s each on 16 vCPUs (AMD EPYC, Intel Xeon).", "RPBE, BEEF-vdW and r²SCAN+rVV10 single points on a slab in VASP, 5 runs (58 atoms): 1,104 to 1,744 s each on 16 vCPUs (AMD EPYC, Intel Xeon).", "rev-vdW-DF2 test for spin in VASP, 5 runs (58 atoms): 922 to 1,166 s each on 16 vCPUs (AMD EPYC, Intel Xeon)."]}